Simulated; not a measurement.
{"formula": "PdSBr2", "space_group": "P-1", "property": "refractive index and optical absorption", "method": {"name": "r²SCAN+rVV10 by independent particles, moved to HSE06's gap, without excitons, local fields, phonons or spin–orbit coupling", "program": "dft", "known_error": "In our tests on 54 crystals with direct gaps over 1.2 eV, it missed the refractive index measured below the gap by 3% on average, while Abbe numbers were about a quarter too high, and absorption near the edge was often only half the measured."}, "notes": ["Local fields would lower the index and the absorption most for light polarised perpendicular to its chains.", "The onsets share the error of HSE06's gap. In our tests on nine compounds of Pd, Pt or Ir without moments, none an oxide, fluoride or chloride, HSE06 missed the measured gap by 0.3 eV on average, either way.", "Coordinates of k are in the reciprocal axes of the conventional cell.", "The remaining notes are on the crystal's structure and ground state.", "In our tests on compounds of Rh, Ir, Pd, Pt or Au with oxygen or a halogen, the gap in r²SCAN+rVV10 was typically 30 to 50% narrower than HSE06's, which may itself be too wide."], "structure": {"cell": {"a": 4.075, "b": 6.647, "c": 8.346, "alpha": 104.78, "beta": 107.33, "gamma": 101.68}, "sites": [["Pd", "2i", 0.2489, 0.2396, 0.5006], ["S", "2i", 0.2973, 0.0152, 0.6666], ["Br", "2i", 0.2544, 0.1968, 0.9208], ["Br", "2i", 0.1793, 0.4593, 0.2941]], "relaxed_in": "r²SCAN+rVV10", "starting_structure": "a calculated one, made by putting other elements into a structure from the Materials Project or the Crystallography Open Database and relaxing it with the learned potential PET-OMat"}, "values": {"refractive_index_at_long_wavelengths": 2.63, "electronic_permittivity": 6.93, "refractive_index_at_589_nm": 3.03, "refractive_index_at_589_nm_by_polarisation": {"at 25° from a": 2.66, "at 36° from b": 2.99, "at 28° from c": 3.4}, "birefringence_at_long_wavelengths": 0.576, "birefringence_at_589_nm": 0.738, "abbe_number": null, "onset_of_direct_absorption_at_1_per_μm_eV": 2.39, "onset_above_band_gap_eV": 0.25, "onset_of_direct_absorption_at_10_per_μm_eV": 2.59, "direct_absorption_at_589_nm_per_μm": 0, "efficiency_of_an_ideal_solar_cell_0.5_μm_thick_by_direct_absorption_percent": 13.0}, "ground_state": {"method": "r²SCAN+rVV10", "program": "dft", "energy_above_hull_meV_per_atom": 28, "magnetic_order": "none"}, "notes_on_the_results": {"notes": ["Every transition is moved up by 0.93 eV, which makes the least direct gap 2.35 eV, as in HSE06. The band gap in HSE06 is 2.14 eV, and without phonons nothing is absorbed between the two.", "The transition across r²SCAN+rVV10's least direct gap, at a point near k = (0.47, 0.13, −0.61), is weak: its Kane energy 2|p|²/m is 0.03 eV, as a mean over polarisations. The first transition at that point whose mean Kane energy is 1 eV or more lies 0.65 eV higher.", "The polarisations' onsets lie close together: their spread, from where one reaches 1 per μm to where all do, is 0.06 eV.", "Up to 9 eV, the mean ε₂, smoothed by 0.1 eV, has a peak of 12 at 3.6 eV.", "The mean index rises by 0.5976 from 656 to 486 nm, for an Abbe number of 3.4, which doesn't count, since the crystal absorbs at or near those wavelengths.", "Sunlight (AM1.5G) offers 11.8 mA/cm² above the band gap of 2.14 eV, of which a film 500 nm thick on a mirror, with no reflection at its front, absorbs 7.8 by direct transitions. With only the radiative loss of a perfect absorber with that gap, a film's efficiency would be 13.0%."]}, "run_times": {"this_property": ["HSE06 single point with band energies (8 atoms, 84 k-points, bands at 10 k-points): 19 s on 16 vCPUs (AMD EPYC).", "r²SCAN+rVV10 single point with independent-particle optics (8 atoms, 96 k-points, 85 bands, k·p interpolation between the k-points): 83 s on 4 vCPUs (Intel Xeon).", "r²SCAN+rVV10 single point with independent-particle optics (8 atoms, 96 k-points, 1 k-point for the optics, 23 empty bands): 46 s on 4 vCPUs (Intel Xeon).", "Together these used 14 vCPU-minutes."]}}